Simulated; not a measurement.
{"formula": "LiAc3Cr2O9", "space_group": "C2", "property": "Bader charges", "method": {"name": "r²SCAN+U (U = 1 eV on Cr), with Bader's analysis of the density", "program": "our DFT code", "known_error": "In our tests on over 100 crystals, our DFT code's and VASP's mean charges of an element differed by 0.01 e in the median, and by about 0.3 e at most, in perchlorates, where our DFT code's match a calculation with all the electrons."}, "notes": ["Sites are numbered by element in the order of the structure's list, and are given only where an element's atoms differ by 0.05 e or more.", "A Bader charge is not an oxidation state: in a salt it's usually smaller, and in an alloy it also counts how the atoms share the space.", "Our own script averages the atoms' charges, and gives any maximum of the density on a bond between two like atoms of a non-metal or metalloid to those atoms.", "The values leave out spin–orbit coupling.", "The remaining notes are on the crystal's structure and ground state.", "r²SCAN+U can choose the wrong magnetic order, or give one to a crystal that really has none.", "With a U, an order of the d orbitals can distort a crystal far more than it really does."], "structure": {"cell": {"a": 9.53, "b": 5.569, "c": 6.799, "beta": 90.92}, "sites": [["Li", "2a", 0, 0, 0], ["Cr", "4c", 0.1685, 0.5007, 0.6728], ["Ac", "2b", 0, 0.9976, 0.5], ["Ac", "4c", 0.1656, 0.5054, 0.1595], ["O", "2b", 0, 0.4964, 0.5], ["O", "4c", 0.0869, 0.27, 0.8243], ["O", "4c", 0.0885, 0.748, 0.826], ["O", "4c", 0.172, 0.012, 0.1794], ["O", "4c", 0.2453, 0.7381, 0.4917]], "relaxed_in": "r²SCAN+U (U = 1 eV on Cr)", "starting_structure": "a calculated one from the Alexandria database"}, "values": {"mean_charges_e": {"Li": 0.9, "Cr": 2.04, "Ac": 2.29, "O": -1.32}, "charges_of_unlike_sites_e": {"O1": -1.33, "O2": -1.29, "O3": -1.35, "O4": -1.27, "O5": -1.35}, "mean_basin_volumes_Å3": {"Li": 2.7, "Cr": 6.5, "Ac": 19.6, "O": 11.8}}, "ground_state": {"method": "r²SCAN+U", "program": "our DFT code", "energy_above_hull_meV_per_atom": 0, "magnetic_order": "antiferromagnetic"}, "notes_on_the_results": {"notes": ["The remaining notes are on the crystal's structure and ground state.", "The crystal's relaxation began in space group P-3m1 with 15 atoms in the primitive cell, and didn't keep that symmetry.", "In our tests on oxides of tetravalent or pentavalent Cr, so narrow a gap in r²SCAN with a U was typically a quarter of HSE06's. So it may be several times too narrow, though the only one that we could set against measurement was too wide."]}, "run_times": {"this_property": ["Our DFT code, r²SCAN+U single point with Bader charges (30 atoms, 144 k-points, spin-polarised): 2.1 min on 16 vCPUs (AMD EPYC)."]}}